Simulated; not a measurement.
{"title": "On LaF₃(0001), In(CH₃)₃ hands one CH₃ to one La atom, and leaves with one of the surface's halogen atoms", "sort": "barrier of a ligand exchange", "process": "A model of a step in thermal atomic layer etching. Materials and reagents are varied systematically, so this pair needn't be a known or workable etch.", "equation": "F* + In(CH₃)₃ → CH₃* + InF(CH₃)₂", "notation": "A star marks what is bound to the surface. Each gas is the one written molecule, though some would condense or form dimers, as those of Al and Ga do strongly.", "surface": "LaF₃(0001). The reacting atom is one of the top La atoms, chosen for its low coordination. It starts with 9 F as neighbours, of which no F is terminal. Only paths that hand the ligand to that atom were searched.", "series": [{"series": "On fluorides and fluorinated surfaces, In(CH₃)₃ hands one CH₃ to a metal atom, and leaves with one of the surface's halogen atoms", "what_changes": "the surface", "here": "LaF₃(0001)"}, {"series": "On LaF₃(0001), a reagent hands one CH₃ to one La atom, and leaves with one of the surface's halogen atoms", "what_changes": "the reagent", "here": "In(CH₃)₃"}, {"series": "On LaF₃(0001), M(CH₃)₃ hands one CH₃ to one La atom, and leaves with one of the surface's halogen atoms", "what_changes": "the central atom M", "here": "In"}], "method": {"slab": "The slab was cut from the crystal, at r²SCAN+rVV10's lattice, as a stoichiometric and nonpolar one whose ending the learned potential PET-MAD chose. Both its sides were relaxed in r²SCAN+rVV10 before its lowest atoms were held. For this record DFT relaxed all but the 24 held atoms of the slab's 108 (La₂₇F₈₁), in a periodic cell of 12.39 by 12.39 Å at 60° (1.33 nm²) that is 27.5 Å high.", "dft": "Plane-wave PAW DFT, with a cutoff of 570 eV (around which the plane waves fade out), the Γ point alone, Gaussian smearing of 0.02 eV and a dipole correction. Each gas is one molecule in a box, at the same cutoff. Structures were converged on r²SCAN+rVV10's own forces, to 0.03 eV/Å unless a doubt says otherwise, by our optimiser, in which a learned potential only chooses the next point. Each energy is then a single point with a search for lower electronic states, magnetic ones included. The values in HSE06-D3(BJ), rev-vdW-DF2, RPBE and ωB97M-V are such single points on r²SCAN+rVV10's structures, and not those methods' own minima or saddles. RPBE has no dispersion term, so can put a state that dispersion binds, as it does a large adsorbed molecule, far too high.", "search": "Paths were searched with the potential PET-MAD (PET-MAD-S 1.6, learned from r²SCAN without spin), with D3(BJ) added. From 48 choices of reacting atoms it relaxed 194 poses with the bonds half made, tried to climb from 38 of them to saddles, and drove the bonds from 20 other starts, and found 24 paths, repeats included. The choices were of these sorts: In goes to a bridging F of the same La atom; In goes to a bridging F that isn't bonded to that La atom. 2 of the lowest paths were then tried in DFT. The record gives one that runs downhill from the gas if there is one, and otherwise the lowest, preferring those without side reactions. A lower path, or another reaction altogether, may exist. Any barrier between the gas and the path's start wasn't searched for in DFT. Where a path's products lie above its saddle, it was ranked mostly by their energy in the potential. The potential also searched for deeper bound states, from about 30 starts in which the ligand had already passed. By the potential, none was deep enough for its rise to the products to exceed the path's largest.", "zero_point_terms": "They are harmonic, from the vibrations of 16 atoms at and around the reacting bonds, with all the others held.", "warnings": "The optimiser's points go through the program's interface for dynamics, which can warn of a trajectory's energy whenever the search jumps to an unrelated structure. A real change of electronic state at a given structure shows against its single point, and is then listed as a doubt."}, "known_errors": ["This sort missed our check against the temperatures at which chlorosilanes begin to exchange Cl for F on fluoride powders, which tests only an order. Over 14 cases, the path's highest point over the free reagent in r²SCAN+rVV10 put 16 of 22 like pairs (73%) in the measured order, where the mark was 75% and chance gives 50%. No other reagent or sort of surface was tested. Si(CH₃)₄, which doesn't react, lay above SiCl₄ on 5 of the 5 fluorides that have both values, where the mark was 5 of 6. No single step's measured barrier was found.", "A search with twice the effort and another seed led DFT to a highest saddle or a product over 0.1 eV lower in 8 of 28 repeated cases (by up to 1.19 eV), and to another sort of outcome in 3. On bare oxides alone, it found a lower one in 4 of 7. A finer k-mesh changed 14 cases' energies by 0.003 eV on average (0.4% of their mean size), and by at most 0.01.", "Molecules and crystals passed our check of the changes between like cases, against measured or tabulated enthalpies, which include the vibrations that these energies lack. r²SCAN+rVV10's mean errors, with their shares of the enthalpies' mean size, were 0.17 eV (5%) for 19 sublimations of halides, 0.10 eV (9%) for 13 gaseous dimers and adducts, 0.31 eV (33%) for 9 gas reactions that each exchange two to four F for Cl (half of it from InF₃ alone) and 0.33 eV (35%) for 4 reactions that form gaseous acetylacetonates. In the first two groups its values mostly lie above the enthalpies. On r²SCAN+rVV10's structures the four shares were 4, 8, 50 and 52% in HSE06-D3(BJ); 11, 10, 39 and 46% in rev-vdW-DF2; 43, 42, 41 and 53% in RPBE; 4, 5, 35 and 24% in ωB97M-V.", "Energies are electronic ones, extrapolated to no smearing, with no zero-point, thermal or entropy terms and no spin–orbit coupling. They hold for this slab and coverage, and the slab's size wasn't varied for this case."], "doubts": ["Some of these results are doubtful; see the notes after them."], "reacting_bonds": {"site_and_mechanism": "In goes to a bridging F of the same La atom", "bonds_to_form": ["C118–La27", "In109–F98"], "bonds_to_break": ["In109–C118"], "bonds_free_to_break_or_stay": ["F98–La27"]}, "outcome": "No saddle was found. The atoms were dragged into the product's bonding, and fell out of it when they were let go. So as far as it was followed, the step needs only the rise to the products apart. The rest of the way to the gas wasn't calculated.", "values": [{"quantity": "rise with no saddle", "definition": "The energy of the products apart less that of the path's start. r²SCAN+rVV10 found no saddle on the way. The other methods didn't test for one.", "eV": {"r²SCAN+rVV10": 2.73, "HSE06-D3(BJ)": 2.79, "rev-vdW-DF2": 2.4, "RPBE": 1.55, "ωB97M-V": 2.79}, "agreement": "The slab's 4 methods with dispersion span 0.39 eV, or 14% of r²SCAN+rVV10's value.", "zero_point_term_to_add_eV": {"r²SCAN+rVV10": -0.07}}, {"quantity": "largest rise", "definition": "Each method's own largest rise from one state to a later one, between the reactants and the products, among the states that it calculated. In r²SCAN+rVV10 it's from the path's start to the products apart.", "eV": {"r²SCAN+rVV10": 2.73, "HSE06-D3(BJ)": 2.79, "rev-vdW-DF2": 2.4, "RPBE": 1.74, "ωB97M-V": 2.79}, "agreement": "The slab's 4 methods with dispersion span 0.39 eV, or 14% of r²SCAN+rVV10's value.", "zero_point_term_to_add_eV": {"r²SCAN+rVV10": -0.07}}, {"quantity": "adsorption energy", "definition": "The energy of the path's start less that of the reactants apart. It's negative where the gas binds. That state is a chemically bound adduct, with In109–F98 formed. Only places near the reacting sites were searched.", "eV": {"r²SCAN+rVV10": -1.07, "HSE06-D3(BJ)": -1.13, "rev-vdW-DF2": -0.79, "RPBE": 0.19, "ωB97M-V": -1.07}, "agreement": "The slab's 4 methods with dispersion agree on the sign, and span 0.34 eV, or 32% of r²SCAN+rVV10's value. RPBE, without dispersion, has the opposite sign to r²SCAN+rVV10.", "zero_point_term_to_add_eV": {"r²SCAN+rVV10": 0.05}}, {"quantity": "reaction energy", "definition": "The energy of the products apart less that of the reactants apart. It's negative where the step releases energy. The surface after was relaxed from this path's end, and may not be in its lowest form.", "eV": {"r²SCAN+rVV10": 1.66, "HSE06-D3(BJ)": 1.66, "rev-vdW-DF2": 1.62, "RPBE": 1.74, "ωB97M-V": 1.73}, "agreement": "The slab's 4 methods with dispersion agree on the sign, and span 0.11 eV, or 7% of r²SCAN+rVV10's value. RPBE, without dispersion, has the same sign as r²SCAN+rVV10.", "zero_point_term_to_add_eV": {"r²SCAN+rVV10": -0.02}}], "states": {"about": "All of these are r²SCAN+rVV10's, unless a key names another method. An atom's number is its place in the cell, and a bonded neighbour is any atom within about 1.3 times the sum of the covalent radii, which at a saddle can be a mere contact. Energies count from the surface before the step, with any arriving gas far away. Stiff vibrations are the harmonic ones above 1300 cm⁻¹, of the atoms around the reacting bonds alone. A slab's gap and edges are those of the whole thin slab at its k-points, surface states and underside included, so they aren't the material's own. Where a molecule has no bound empty level, its LUMO is a state of its box. The dipole is the whole cell's, and is positive where its positive end is on top.", "in_order": [{"state": "the surface before the step", "is": "a minimum", "lengths_Å": {"F98–La27": 2.37}, "bonded_neighbours_Å": {"La27": "9 F at 2.37 to 2.97", "F98": "La27 2.37, La7 2.42"}, "bader_charges_e": {"La27": 2.39, "F98": -0.79}, "gap_eV": {"r²SCAN+rVV10": 6.93, "HSE06-D3(BJ)": 9.03}, "band_edges_from_the_vacuum_eV": {"r²SCAN+rVV10": {"highest_filled": -8.97, "lowest_empty": -2.04}, "HSE06-D3(BJ)": {"highest_filled": -10.03, "lowest_empty": -1.0}}, "dipole_e_Å": 0.01}, {"state": "the arriving gas", "is": "a molecule of InC₃H₉", "lengths_Å": {"In109–C118": 2.17}, "bonded_neighbours_Å": {"In109": "C110 2.17, C114 2.17, C118 2.17", "C118": "H121 1.09, H119 1.09, H120 1.09, In109 2.17"}, "bader_charges_e": {"In109": 1.23, "C118": -0.38}, "homo_lumo_gap_eV": {"r²SCAN+rVV10": 4.75, "HSE06-D3(BJ)": 5.39}}, {"state": "the path's start", "is": "a minimum", "energy_eV": -1.07, "lengths_Å": {"C118–La27": 3.35, "In109–F98": 2.29, "In109–C118": 2.18, "F98–La27": 2.46}, "bonded_neighbours_Å": {"La27": "9 F at 2.41 to 3.04", "F98": "In109 2.29, La27 2.46, La7 2.46", "In109": "C114 2.17, C110 2.18, C118 2.18, F98 2.29", "C118": "H119 1.09, H120 1.09, H121 1.10, In109 2.18"}, "bader_charges_e": {"La27": 2.39, "F98": -0.81, "In109": 1.32, "C118": -0.43, "sum over the atoms from the gas": 0.01}, "gap_eV": {"r²SCAN+rVV10": 3.87, "HSE06-D3(BJ)": 5.46}, "dipole_e_Å": -0.03}, {"state": "the path's end", "is": "no minimum, but the point to which the atoms were dragged", "energy_eV": -0.04, "lengths_Å": {"C118–La27": 2.73, "In109–F98": 2.15, "In109–C118": 2.86, "F98–La27": 2.6}, "other_bonds_since_the_reactants": "La27–H120 and La27–H121 formed"}, {"state": "the surface after the step", "is": "a minimum", "lengths_Å": {"C118–La27": 2.71}, "stiff_vibrations_per_cm": [1435, 1464, 2912, 2980, 2991], "bonded_neighbours_Å": {"La27": "8 F at 2.38 to 2.87, C118 2.71", "C118": "H119 1.10, H120 1.10, H121 1.11, La27 2.71, La7 2.80"}, "bader_charges_e": {"La27": 2.34, "C118": -0.52}, "gap_eV": {"r²SCAN+rVV10": 4.0, "HSE06-D3(BJ)": 5.55}, "band_edges_from_the_vacuum_eV": {"r²SCAN+rVV10": {"highest_filled": -6.02, "lowest_empty": -2.02}, "HSE06-D3(BJ)": {"highest_filled": -6.57, "lowest_empty": -1.02}}, "dipole_e_Å": 0.02, "other_bonds_since_the_reactants": "La7–C118 formed"}, {"state": "the leaving gas", "is": "a molecule of InC₂H₆F", "lengths_Å": {"In109–F98": 1.99}, "bonded_neighbours_Å": {"F98": "In109 1.99", "In109": "F98 1.99, C114 2.13, C110 2.13"}, "bader_charges_e": {"F98": -0.77, "In109": 1.41}, "homo_lumo_gap_eV": {"r²SCAN+rVV10": 5.31, "HSE06-D3(BJ)": 6.0}}]}, "structures": {"about": "Positions in Å of the reacting groups and the atoms that hold them, with the vacuum along +z. The minima and saddles are r²SCAN+rVV10's. The slab is periodic in its plane, so two bonded atoms may be printed a cell apart.", "the path's start": "La7 6.11 -1.15 14.44; La27 4.03 2.31 14.50; F98 5.67 0.93 15.69; In109 5.84 1.33 17.94; C110 7.86 2.16 17.79; H111 8.55 1.46 17.31; H112 7.91 3.14 17.31; H113 8.26 2.31 18.79; C114 5.67 -0.75 18.53; H115 5.73 -0.86 19.62; H116 4.73 -1.18 18.19; H117 6.50 -1.33 18.11; C118 4.16 2.72 17.81; H119 3.96 3.13 18.80; H120 3.25 2.22 17.49; H121 4.37 3.59 17.18", "the surface after the step": "La7 6.09 -1.10 14.48; La27 4.08 2.27 14.46; C118 5.58 0.96 16.31; H119 6.14 0.20 16.89; H120 4.62 0.99 16.84; H121 6.09 1.90 16.57"}, "notes_on_the_results": {"doubts": ["The path was followed only to where the leaving halogen is still bonded to the surface, so a saddle may follow, and the rise may be larger."]}, "run_times": ["search for a molecule's low forms with the learned potential OrbMol-v2, 2 runs (10 to 13 atoms): 16 to 18 s each on 8 vCPUs (AMD EPYC).", "search for the step's paths with the learned potential PET-MAD and D3(BJ) (121 atoms): 4,095 s on 16 vCPUs (AMD EPYC).", "r²SCAN+rVV10 relaxation, with the learned potential PET-MAD choosing the steps, 8 runs (108 to 121 atoms): 36 to 253 s each on 16 vCPUs (AMD EPYC, Intel Xeon).", "r²SCAN+rVV10 single point, with a search for lower electronic states, 10 runs (108 to 121 atoms): 63 to 325 s each on 16 vCPUs (AMD EPYC, AMD EPYC 9755, Intel Xeon).", "r²SCAN+rVV10 relaxation of a molecule in the DFT code, with the learned potential PET-MAD choosing the steps, 3 runs (10 to 13 atoms): 26 to 111 s each on 8 vCPUs (AMD EPYC, Intel Xeon).", "r²SCAN+rVV10 single point of a molecule in the DFT code, with a search for lower electronic states, 5 runs (10 to 13 atoms): 39 to 58 s each on 8 vCPUs (AMD EPYC, Intel Xeon).", "r²SCAN+rVV10 search for saddles and their ends in the DFT code, with the learned potential PET-MAD choosing the steps (121 atoms): 4,224 s on 16 vCPUs (Intel Xeon).", "rev-vdW-DF2 single point of a molecule in the DFT code, with a search for lower electronic states, 4 runs (10 to 13 atoms): 19 to 43 s each on 8 vCPUs (AMD EPYC).", "RPBE single point of a molecule in the DFT code, with a search for lower electronic states, 4 runs (10 to 13 atoms): 10 to 28 s each on 8 vCPUs (AMD EPYC).", "HSE06-D3(BJ) single point of a molecule in the DFT code, with a search for lower electronic states, 3 runs (10 to 13 atoms): 25 to 63 s each on 8 vCPUs (AMD EPYC).", "ωB97M-V single point of a molecule in the DFT code, with a search for lower electronic states, 2 runs (10 to 13 atoms): 60 to 87 s each on 8 vCPUs (AMD EPYC).", "rev-vdW-DF2 single point, with a search for lower electronic states, 3 runs (108 to 111 atoms): 46 to 89 s each on 16 vCPUs (AMD EPYC).", "RPBE single point, with a search for lower electronic states, 3 runs (108 to 111 atoms): 44 to 66 s each on 16 vCPUs (AMD EPYC).", "HSE06-D3(BJ) single point, with a search for lower electronic states, 2 runs (108 to 111 atoms): 15 to 27 s each on one H200.", "ωB97M-V single point, with a search for lower electronic states, 3 runs (108 to 111 atoms): 28 to 39 s each on one H200.", "rev-vdW-DF2 single points on 2 structures in the DFT code, with a search for lower electronic states (121 atoms): 177 s on 16 vCPUs (Intel Xeon).", "RPBE single points on 2 structures in the DFT code, with a search for lower electronic states (121 atoms): 222 s on 16 vCPUs (Intel Xeon).", "HSE06-D3(BJ) single points on 2 structures in the DFT code, with a search for lower electronic states (121 atoms): 33 s on one H100.", "ωB97M-V single points on 2 structures in the DFT code, with a search for lower electronic states (121 atoms): 75 s on one H100.", "r²SCAN+rVV10 force constants by finite differences in the DFT code, 3 runs (108 to 121 atoms): 241 to 1,107 s each on 16 vCPUs (AMD EPYC, Intel Xeon).", "r²SCAN+rVV10 force constants by finite differences in the DFT code, 2 runs (10 to 13 atoms): 319 to 560 s each on 8 vCPUs (AMD EPYC).", "search for bound states with the learned potential PET-MAD and D3(BJ) (121 atoms): 221 s on 16 vCPUs (Intel Xeon).", "HSE06-D3(BJ) single point, with a search for lower electronic states (108 atoms): 15 s on one H100.", "search for low forms with the learned potential PET-MAD and D3(BJ) (111 atoms): 1,431 s on 16 vCPUs (AMD EPYC).", "r²SCAN+rVV10 relaxation of a molecule in the DFT code, with the learned potential OrbMol-v2 choosing the steps, 2 runs (10 to 13 atoms): 21 to 29 s each on 16 vCPUs (AMD EPYC).", "HSE06-D3(BJ) single point of a molecule in the DFT code, with a search for lower electronic states (13 atoms): 15 s on one H200.", "ωB97M-V single point of a molecule in the DFT code, with a search for lower electronic states, 2 runs (10 to 13 atoms): 16 to 29 s each on one H200.", "a run of the DFT code that needed more memory (10 atoms): 86 s on 8 vCPUs (AMD EPYC)."]}